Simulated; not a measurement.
{"formula": "ZrNiSi2", "space_group": "Cmcm", "property": "plasma frequency and Fermi velocity", "method": {"name": "r²SCAN", "program": "The DFT code and BoltzTraP2 26.3.1", "known_error": "In our tests on 28 metals, its plasma frequencies missed the measured ones by 13% in the median and were mostly too high, most of all in the magnets Fe and FeSn, at 1.7 and 2.6 times the measured."}, "notes": ["BoltzTraP2 interpolated the bands from 2070 irreducible k-points. The sums over the Fermi surface are at 300 K, without spin–orbit coupling. The plasma frequency is Drude's, unscreened. All electrons are taken to have one mean free path λ, which isn't calculated. Correlations that make electrons heavier are left out."], "caution": "The crystal's structure or ground state is in some doubt; see the notes after the results.", "values": {"plasma_frequency_eV": 3.23, "rms_fermi_velocity_1e5_m_per_s": 5.4, "resistivity_times_mean_free_path_1e-16_ohm_m2": 27.0, "lowest_plasma_frequency_eV": 2.17, "highest_plasma_frequency_eV": 3.65, "resistivity_times_mean_free_path_along_best_axis_1e-16_ohm_m2": 21.1, "resistivity_times_mean_free_path_along_worst_axis_1e-16_ohm_m2": 53.4}, "structure": {"cell": {"a": 3.696, "b": 16.478, "c": 3.816}, "sites": [["Zr", "4c", 0, 0.0954, 0.25], ["Ni", "4c", 0, 0.3284, 0.25], ["Si", "4c", 0, 0.4605, 0.25], ["Si", "4c", 0, 0.7486, 0.25]], "relaxed_in": "r²SCAN", "starting_structure": "a calculated one from the Alexandria database"}, "ground_state": {"method": "r²SCAN", "program": "dft", "energy_above_hull_meV_per_atom": 9, "magnetic_order": "none"}, "notes_on_the_results": {"notes": ["The plasma frequency is 3.65 eV along a, 3.65 along c and 2.17 along b, with a root mean square of 3.23. On their own k-mesh, these sums have 0.20 states per eV and atom at the Fermi level.", "The resistivity times λ is 21.1 × 10⁻¹⁶ Ω m² along a, 22.2 along c and 53.4 along b, with a harmonic mean of 27.0.", "The remaining notes are on the crystal's structure and ground state.", "Learned potentials relaxed some other structures of this formula and put them higher, and DFT didn't calculate them, so one may still be lower."]}, "run_times": {"this_property": ["r²SCAN single point with band energies (8 atoms, 432 k-points, bands at 128 k-points): 14 s on 4 vCPUs (AMD EPYC).", "r²SCAN single point with band energies, 7 runs (8 atoms, 432 k-points): from 10 s (bands at 320 k-points) to 32 s (bands at 1,035 k-points) on 16 vCPUs (AMD EPYC), summing to 1.8 min.", "BoltzTraP2, band interpolation and Boltzmann transport, 4 runs (8 atoms): from 4 s (4 bands, 128 irreducible k-points) to 22 s (5 bands, 2,070 irreducible k-points) on 4 vCPUs (Intel Xeon), summing to 36 s.", "Together these used 32 vCPU-minutes."]}}